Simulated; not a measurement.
{"material": "amorphous Ti₀.₆Nd₀.₄O₁.₈ on InGaP₂", "family": "amorphous insulators on silicon, germanium and other cubic channels", "design": {"channel": "InGaP2", "host": "Ti", "guest": "Nd", "share": 0.4, "nitrogen": 0}, "what": "one periodic stack of amorphous Ti₀.₆Nd₀.₄O₁.₈ and InGaP₂(001), with two interfaces", "formula": "Ga24In24Nd18Ti27O93P40", "method": "A stack is periodic, with two abrupt interfaces on InGaP₂(001), and has no native oxide, interlayer, hydrogen or fixed charge. Both of the channel's faces end in Ga and In. The insulator has just enough extra anions to take the electrons of the faces' cut bonds. The channel is an unstrained, ordered cell of eight atoms, and not a random alloy. The insulator was melted and quenched between the faces by the learned potential PET-MAD, with every mass set to 25 u, under restraints that keep the channel whole, its back bonds free of anions, the anions apart and the film unpolarised. Then r²SCAN relaxed it for up to about eight steps at one k-point, with the channel's inner planes held, and lined up the two sides by the potentials at their atoms. The insulator's edges are medians over 6 cells of the glass alone, which PET-MAD quenched and r²SCAN relaxed. They are from PBE0 with 1/ε∞ of exact exchange, in one snapshot of PET-MAD's zero-point and 300 K vibrations. The channel's edges are HSE06's at r²SCAN's lattice, with the valence edge raised as spin–orbit coupling raises r²SCAN's. The code is our DFT code, but for the channel's lattice and spin–orbit shift and the glass's ε∞, which are VASP's.", "check_against_measurements": {"summary": "This method failed its check, against internal photoemission from one group on 12 channels and photoemission from seven groups on silicon. Between channels, a change in the insulator's conduction edge over the channel's valence edge was 0.68 eV off (root mean square), where 0.5 was allowed and predicting no change gives 0.70. A change of insulator was 0.69 eV off for electrons, against 0.64, and 0.87 for holes, against 0.92. Without silica, both were about twice as far off as predicting no change. Against internal photoemission, the conduction edges of insulators other than silica lay 0.5 eV too low on silicon, on average, and 0.5 eV too high on germanium. Barriers for holes were 0.7 eV too high on average, and Al₂O₃'s and HfO₂'s on silicon 0.9 to 2.3 eV too high. Nine of the alloy channels weren't compared, SiGe among them. The channel's gap, which the barrier for electrons subtracts, is unchecked, as are the density, the permittivity and the bonds.", "properties": {}}, "known_limit": "Where our DFT code holds a lanthanide's 4f shell in the core, it uses pslibrary's PAW files with an added f projector. That projector was set by agreement with VASP, so a repeat in VASP isn't wholly independent.", "caveats": ["The potential feels no long-range field, and it sets where the ions near the interface end up, and so the interface's dipole. Melting eight pairs again in r²SCAN moved their mean barriers by up to 0.7 eV, and the standard errors leave that out.", "A stack has a gap if r²SCAN gives it over 0.3 eV at its one k-point. The others are averaged in, and the mean is unsound if they are the majority.", "The learned potential treated Nd as La. DFT has Nd with its 4f shell in the core, so the edges leave out any 4f levels.", "By our own rule, a cell is partly crystallised if its cations' strongest Bragg peak is over half a perfect crystal's. Glassy ones have 0.15 to 0.4 of it, and some lie between.", "The hybrid's gaps of these glasses can miss those of real films by about 2 eV either way. Silica's is 9.9 eV against a measured 8.9 (Afanas'ev and Stesmans, 2000)."], "this_stack": {"electron_barrier_ev": 1.273, "hole_barrier_ev": 2.024, "r2scan_gap_at_one_k_point_ev": 2.038}, "mean_of_all_stacks": {"electron_barrier_ev": 1.099, "hole_barrier_ev": 2.197, "percent_with_a_gap": 100.0}, "partly_crystallised": false, "strongest_bragg_peak_of_the_cations": 0.218, "mean_atom_of_the_channel_faces": {"bonds_to_insulator_anions": 2.188, "bonds_to_insulator_cations": 0.125, "bonds_along_the_face": 0.0, "share_with_under_four_bonds": 0.0}, "largest_force_left_ev_angstrom": 0.572, "quench_ps": 14.1, "structure_from_learned_potential": {"lattice_angstrom": [[11.355, 0.0, 0.0], [0.0, 11.355, 0.0], [0.0, 0.0, 32.04]], "sites_fractional": [["Ga", 0.0132, 0.0177, 0.4395], ["In", 0.2301, 0.2459, 0.4441], ["Ga", 0.0129, 0.5203, 0.4388], ["In", 0.2184, 0.7469, 0.4472], ["Ga", 0.4805, 0.9753, 0.4481], ["In", 0.7836, 0.2956, 0.4574], ["Ga", 0.5174, 0.531, 0.4393], ["In", 0.7432, 0.743, 0.4393], ["P", 0.1185, 0.3811, 0.3967], ["P", 0.3945, 0.1343, 0.4052], ["P", 0.1079, 0.8769, 0.3962], ["P", 0.3795, 0.6414, 0.4014], ["P", 0.6276, 0.3816, 0.4029], ["P", 0.8837, 0.1453, 0.4037], ["P", 0.6114, 0.88, 0.4001], ["P", 0.8861, 0.6307, 0.3958], ["Ga", 0.0005, 0.2537, 0.3542], ["In", 0.2562, 0.0057, 0.3572], ["Ga", 0.0005, 0.753, 0.3524], ["In", 0.2585, 0.5065, 0.3547], ["Ga", 0.5069, 0.2553, 0.3575], ["In", 0.754, 0.0085, 0.357], ["Ga", 0.499, 0.7538, 0.3547], ["In", 0.7515, 0.5001, 0.3536], ["P", 0.1144, 0.125, 0.3101], ["P", 0.3856, 0.375, 0.3101], ["P", 0.1144, 0.625, 0.3101], ["P", 0.3856, 0.875, 0.3101], ["P", 0.6144, 0.125, 0.3101], ["P", 0.8856, 0.375, 0.3101], ["P", 0.6144, 0.625, 0.3101], ["P", 0.8856, 0.875, 0.3101], ["Ga", 0.0, 0.0, 0.2658], ["In", 0.25, 0.25, 0.2658], ["Ga", 0.0, 0.5, 0.2658], ["In", 0.25, 0.75, 0.2658], ["Ga", 0.5, 0.0, 0.2658], ["In", 0.75, 0.25, 0.2658], ["Ga", 0.5, 0.5, 0.2658], ["In", 0.75, 0.75, 0.2658], ["P", 0.1144, 0.375, 0.2215], ["P", 0.3856, 0.125, 0.2215], ["P", 0.1144, 0.875, 0.2215], ["P", 0.3856, 0.625, 0.2215], ["P", 0.6144, 0.375, 0.2215], ["P", 0.8856, 0.125, 0.2215], ["P", 0.6144, 0.875, 0.2215], ["P", 0.8856, 0.625, 0.2215], ["Ga", 0.0, 0.25, 0.1772], ["In", 0.25, 0.0, 0.1772], ["Ga", 0.0, 0.75, 0.1772], ["In", 0.25, 0.5, 0.1772], ["Ga", 0.5, 0.25, 0.1772], ["In", 0.75, 0.0, 0.1772], ["Ga", 0.5, 0.75, 0.1772], ["In", 0.75, 0.5, 0.1772], ["P", 0.1144, 0.125, 0.1329], ["P", 0.3856, 0.375, 0.1329], ["P", 0.1144, 0.625, 0.1329], ["P", 0.3856, 0.875, 0.1329], ["P", 0.6144, 0.125, 0.1329], ["P", 0.8856, 0.375, 0.1329], ["P", 0.6144, 0.625, 0.1329], ["P", 0.8856, 0.875, 0.1329], ["Ga", 0.0046, 0.9919, 0.0894], ["In", 0.2443, 0.2556, 0.089], ["Ga", 0.0009, 0.4967, 0.0882], ["In", 0.2566, 0.7441, 0.0864], ["Ga", 0.4979, 0.9997, 0.0905], ["In", 0.7491, 0.2532, 0.0886], ["Ga", 0.5001, 0.4997, 0.088], ["In", 0.7504, 0.7531, 0.0875], ["P", 0.1041, 0.3646, 0.0396], ["P", 0.3822, 0.1254, 0.0489], ["P", 0.1192, 0.87, 0.0428], ["P", 0.3862, 0.6117, 0.0395], ["P", 0.6158, 0.378, 0.0423], ["P", 0.8837, 0.1156, 0.0478], ["P", 0.605, 0.8772, 0.0445], ["P", 0.8964, 0.6282, 0.0452], ["Ga", 0.0033, 0.2099, 0.9992], ["In", 0.237, 0.02, 0.0035], ["Ga", 0.0259, 0.729, 0.9971], ["In", 0.2511, 0.4734, 0.9952], ["Ga", 0.4893, 0.2443, 0.0031], ["In", 0.7312, 0.0192, 0.0046], ["Ga", 0.5149, 0.733, 0.9989], ["In", 0.7416, 0.5266, 0.0043], ["O", 0.8082, 0.4887, 0.9452], ["O", 0.8854, 0.1892, 0.7814], ["Nd", 0.8483, 0.9805, 0.6397], ["Nd", 0.3359, 0.8627, 0.8213], ["O", 0.1168, 0.4191, 0.7363], ["Ti", 0.5232, 0.3422, 0.6536], ["Ti", 0.6685, 0.6847, 0.5279], ["O", 0.3636, 0.973, 0.715], ["O", 0.4097, 0.6955, 0.8558], ["Ti", 0.0178, 0.2245, 0.631], ["Ti", 0.0159, 0.3478, 0.5196], ["Ti", 0.8138, 0.2099, 0.8372], ["O", 0.5661, 0.5848, 0.7037], ["Nd", 0.3206, 0.4013, 0.7405], ["O", 0.6274, 0.3664, 0.6936], ["Ti", 0.9019, 0.0304, 0.769], ["Nd", 0.7115, 0.232, 0.7367], ["O", 0.911, 0.1428, 0.5951], ["O", 0.1383, 0.6303, 0.9751], ["O", 0.1637, 0.7995, 0.5866], ["O", 0.1699, 0.1748, 0.6328], ["O", 0.2314, 0.8086, 0.7605], ["O", 0.8837, 0.0481, 0.8451], ["O", 0.931, 0.5864, 0.8797], ["O", 0.6241, 0.9245, 0.6577], ["O", 0.7965, 0.7518, 0.501], ["Ti", 0.2828, 0.0783, 0.9026], ["O", 0.9719, 0.6264, 0.613], ["O", 0.0584, 0.325, 0.5792], ["O", 0.1581, 0.7337, 0.8635], ["Ti", 0.4194, 0.1201, 0.7432], ["Ti", 0.5007, 0.9623, 0.551], ["O", 0.3834, 0.3413, 0.9754], ["O", 0.7575, 0.7805, 0.6279], ["O", 0.9237, 0.9243, 0.5707], ["O", 0.9945, 0.6056, 0.697], ["O", 0.6448, 0.5566, 0.8605], ["Nd", 0.0235, 0.769, 0.7406], ["Ti", 0.5726, 0.7955, 0.6222], ["O", 0.3477, 0.034, 0.9525], ["O", 0.2194, 0.8379, 0.6743], ["O", 0.7867, 0.7094, 0.7113], ["O", 0.1238, 0.0646, 0.5432], ["O", 0.9921, 0.3814, 0.6537], ["O", 0.6996, 0.1635, 0.876], ["O", 0.7586, 0.9598, 0.945], ["Ti", 0.335, 0.8152, 0.7157], ["O", 0.4405, 0.441, 0.4786], ["O", 0.9178, 0.2641, 0.9543], ["O", 0.4783, 0.7911, 0.7641], ["O", 0.2812, 0.1973, 0.728], ["O", 0.4554, 0.7748, 0.6706], ["Ti", 0.873, 0.7001, 0.6545], ["O", 0.6684, 0.5992, 0.7706], ["O", 0.0037, 0.5067, 0.5429], ["O", 0.615, 0.6338, 0.4706], ["O", 0.9296, 0.4092, 0.4716], ["Nd", 0.5476, 0.9674, 0.9265], ["Ti", 0.9896, 0.4532, 0.7073], ["O", 0.4143, 0.392, 0.8522], ["O", 0.1618, 0.075, 0.4605], ["O", 0.0939, 0.0974, 0.9725], ["O", 0.5144, 0.2768, 0.9114], ["O", 0.4384, 0.5291, 0.912], ["O", 0.7732, 0.627, 0.5666], ["O", 0.6094, 0.1497, 0.9784], ["Ti", 0.4253, 0.6065, 0.6647], ["O", 0.9705, 0.6538, 0.7998], ["O", 0.905, 0.2208, 0.5192], ["O", 0.807, 0.0317, 0.723], ["O", 0.221, 0.4569, 0.9288], ["O", 0.3086, 0.6331, 0.6276], ["Ti", 0.9662, 0.0522, 0.5398], ["Ti", 0.5082, 0.6309, 0.7569], ["Ti", 0.7257, 0.561, 0.7121], ["O", 0.6031, 0.3813, 0.6057], ["O", 0.5833, 0.5417, 0.5477], ["Ti", 0.5709, 0.0811, 0.6515], ["O", 0.2758, 0.2365, 0.8943], ["Ti", 0.6894, 0.5276, 0.6004], ["O", 0.7023, 0.1608, 0.6477], ["O", 0.9797, 0.1305, 0.6741], ["O", 0.9548, 0.8321, 0.6719], ["O", 0.5971, 0.8075, 0.5594], ["Nd", 0.9965, 0.7347, 0.541], ["O", 0.4401, 0.5315, 0.7915], ["O", 0.6648, 0.8629, 0.8724], ["O", 0.3997, 0.4357, 0.6701], ["O", 0.4862, 0.2608, 0.7628], ["O", 0.8809, 0.3308, 0.8661], ["O", 0.3441, 0.9009, 0.4664], ["O", 0.1528, 0.8388, 0.5033], ["Nd", 0.8017, 0.5019, 0.8163], ["O", 0.0945, 0.6253, 0.4706], ["O", 0.4453, 0.7962, 0.9522], ["Nd", 0.2895, 0.6731, 0.9191], ["Ti", 0.7663, 0.9329, 0.8354], ["O", 0.1621, 0.304, 0.5029], ["Nd", 0.1682, 0.0544, 0.6944], ["O", 0.9009, 0.8236, 0.8678], ["Nd", 0.726, 0.2279, 0.5713], ["O", 0.7683, 0.5497, 0.6544], ["O", 0.4129, 0.0208, 0.8735], ["Ti", 0.4838, 0.5471, 0.8557], ["O", 0.6605, 0.3157, 0.5085], ["Nd", 0.261, 0.215, 0.5682], ["Nd", 0.9693, 0.9772, 0.9175], ["O", 0.6764, 0.0261, 0.8013], ["Ti", 0.3762, 0.3634, 0.9115], ["O", 0.5678, 0.0833, 0.7137], ["Nd", 0.5127, 0.206, 0.8365], ["O", 0.6536, 0.6708, 0.9781], ["O", 0.5774, 0.0602, 0.5868], ["O", 0.4241, 0.8673, 0.5993], ["O", 0.3553, 0.6268, 0.7189], ["O", 0.9479, 0.7928, 0.9524], ["Ti", 0.5234, 0.4026, 0.5237], ["O", 0.0432, 0.9852, 0.7513], ["O", 0.1603, 0.9896, 0.8878], ["Ti", 0.2791, 0.7912, 0.6199], ["O", 0.8385, 0.8755, 0.7848], ["O", 0.4535, 0.1956, 0.6491], ["O", 0.5626, 0.6315, 0.624], ["Ti", 0.0048, 0.7066, 0.8515], ["Nd", 0.7703, 0.709, 0.9167], ["Ti", 0.9662, 0.4706, 0.5969], ["O", 0.94, 0.9855, 0.4891], ["O", 0.7024, 0.3046, 0.8088], ["O", 0.4279, 0.3121, 0.5532], ["Nd", 0.0027, 0.4304, 0.9219], ["O", 0.8196, 0.41, 0.5893], ["O", 0.3499, 0.0284, 0.5402], ["O", 0.4066, 0.0538, 0.7931], ["Ti", 0.2285, 0.9749, 0.5026], ["Nd", 0.6575, 0.8941, 0.7364], ["O", 0.8387, 0.4465, 0.7365], ["O", 0.5564, 0.991, 0.4991], ["Nd", 0.7113, 0.2934, 0.9311]]}, "structure_after_r2scan": {"lattice_angstrom": [[11.355, 0.0, 0.0], [0.0, 11.355, 0.0], [0.0, 0.0, 32.04]], "sites_fractional": [["Ga", 0.0147, 0.0133, 0.4389], ["In", 0.2312, 0.2411, 0.4428], ["Ga", 0.0119, 0.5175, 0.4394], ["In", 0.2192, 0.7435, 0.4468], ["Ga", 0.4816, 0.9709, 0.4475], ["In", 0.7853, 0.2874, 0.4587], ["Ga", 0.5224, 0.5274, 0.44], ["In", 0.7469, 0.7443, 0.4386], ["P", 0.1186, 0.3795, 0.3968], ["P", 0.3969, 0.1326, 0.4051], ["P", 0.1093, 0.8729, 0.3954], ["P", 0.3823, 0.6384, 0.4022], ["P", 0.6302, 0.3777, 0.4034], ["P", 0.886, 0.144, 0.4036], ["P", 0.6125, 0.878, 0.3993], ["P", 0.8875, 0.6292, 0.3954], ["Ga", 0.0003, 0.2538, 0.3542], ["In", 0.2565, 0.0053, 0.3574], ["Ga", 0.0004, 0.7517, 0.3518], ["In", 0.2586, 0.5061, 0.3551], ["Ga", 0.5081, 0.2553, 0.3575], ["In", 0.7548, 0.0087, 0.357], ["Ga", 0.4991, 0.752, 0.3546], ["In", 0.7506, 0.4988, 0.354], ["P", 0.1144, 0.125, 0.3101], ["P", 0.3856, 0.375, 0.3101], ["P", 0.1144, 0.625, 0.3101], ["P", 0.3856, 0.875, 0.3101], ["P", 0.6144, 0.125, 0.3101], ["P", 0.8856, 0.375, 0.3101], ["P", 0.6144, 0.625, 0.3101], ["P", 0.8856, 0.875, 0.3101], ["Ga", 0.0, 0.0, 0.2658], ["In", 0.25, 0.25, 0.2658], ["Ga", 0.0, 0.5, 0.2658], ["In", 0.25, 0.75, 0.2658], ["Ga", 0.5, 0.0, 0.2658], ["In", 0.75, 0.25, 0.2658], ["Ga", 0.5, 0.5, 0.2658], ["In", 0.75, 0.75, 0.2658], ["P", 0.1144, 0.375, 0.2215], ["P", 0.3856, 0.125, 0.2215], ["P", 0.1144, 0.875, 0.2215], ["P", 0.3856, 0.625, 0.2215], ["P", 0.6144, 0.375, 0.2215], ["P", 0.8856, 0.125, 0.2215], ["P", 0.6144, 0.875, 0.2215], ["P", 0.8856, 0.625, 0.2215], ["Ga", 0.0, 0.25, 0.1772], ["In", 0.25, 0.0, 0.1772], ["Ga", 0.0, 0.75, 0.1772], ["In", 0.25, 0.5, 0.1772], ["Ga", 0.5, 0.25, 0.1772], ["In", 0.75, 0.0, 0.1772], ["Ga", 0.5, 0.75, 0.1772], ["In", 0.75, 0.5, 0.1772], ["P", 0.1144, 0.125, 0.1329], ["P", 0.3856, 0.375, 0.1329], ["P", 0.1144, 0.625, 0.1329], ["P", 0.3856, 0.875, 0.1329], ["P", 0.6144, 0.125, 0.1329], ["P", 0.8856, 0.375, 0.1329], ["P", 0.6144, 0.625, 0.1329], ["P", 0.8856, 0.875, 0.1329], ["Ga", 0.0042, 0.9906, 0.089], ["In", 0.2463, 0.2543, 0.0893], ["Ga", 0.0007, 0.4957, 0.0876], ["In", 0.2548, 0.7442, 0.0853], ["Ga", 0.4988, 0.9973, 0.089], ["In", 0.7472, 0.255, 0.089], ["Ga", 0.4993, 0.4975, 0.0868], ["In", 0.7511, 0.7513, 0.0867], ["P", 0.1049, 0.361, 0.0409], ["P", 0.3776, 0.1206, 0.0479], ["P", 0.1119, 0.8655, 0.0406], ["P", 0.3809, 0.6061, 0.0385], ["P", 0.6118, 0.3711, 0.0407], ["P", 0.8807, 0.1156, 0.0495], ["P", 0.6045, 0.8712, 0.0417], ["P", 0.8912, 0.6226, 0.0435], ["Ga", 1.0, 0.2085, 0.0003], ["In", 0.2268, 0.0209, 0.0021], ["Ga", 0.0138, 0.7244, 0.9935], ["In", 0.2416, 0.4709, 0.9929], ["Ga", 0.4831, 0.2393, 0.0013], ["In", 0.7293, 0.0217, 0.0042], ["Ga", 0.5083, 0.7229, 0.9961], ["In", 0.7369, 0.518, 0.0011], ["O", 0.8087, 0.4894, 0.9426], ["O", 0.8771, 0.1571, 0.7826], ["Nd", 0.8563, 0.9717, 0.6386], ["Nd", 0.3881, 0.8644, 0.8117], ["O", 0.1315, 0.4094, 0.7342], ["Ti", 0.5388, 0.3315, 0.652], ["Ti", 0.6795, 0.6797, 0.5261], ["O", 0.3706, 0.9624, 0.7183], ["O", 0.4081, 0.6938, 0.8519], ["Ti", 0.028, 0.2133, 0.6299], ["Ti", 0.0165, 0.3406, 0.519], ["Ti", 0.8086, 0.1938, 0.8372], ["O", 0.5769, 0.573, 0.6997], ["Nd", 0.3338, 0.3947, 0.7358], ["O", 0.6446, 0.3584, 0.692], ["Ti", 0.9205, 0.0162, 0.7574], ["Nd", 0.7131, 0.221, 0.7366], ["O", 0.9167, 0.1316, 0.5945], ["O", 0.127, 0.6287, 0.97], ["O", 0.1731, 0.7857, 0.5822], ["O", 0.1815, 0.1661, 0.6287], ["O", 0.2456, 0.7915, 0.7582], ["O", 0.8605, 0.0307, 0.854], ["O", 0.9161, 0.5597, 0.8714], ["O", 0.6372, 0.9164, 0.6557], ["O", 0.8088, 0.7451, 0.4997], ["Ti", 0.2806, 0.0678, 0.8971], ["O", 0.9817, 0.6193, 0.6115], ["O", 0.0649, 0.315, 0.5776], ["O", 0.1387, 0.7057, 0.8672], ["Ti", 0.4294, 0.1163, 0.742], ["Ti", 0.5043, 0.9611, 0.5504], ["O", 0.3771, 0.335, 0.9729], ["O", 0.7683, 0.7717, 0.6266], ["O", 0.932, 0.9108, 0.5702], ["O", 0.0074, 0.598, 0.6959], ["O", 0.6466, 0.562, 0.8571], ["Nd", 0.0389, 0.7627, 0.7396], ["Ti", 0.5861, 0.7863, 0.6198], ["O", 0.3316, 0.0251, 0.9489], ["O", 0.2345, 0.8365, 0.6697], ["O", 0.7957, 0.6959, 0.7092], ["O", 0.1264, 0.0576, 0.5416], ["O", 0.0042, 0.3712, 0.6527], ["O", 0.6768, 0.1542, 0.8678], ["O", 0.7979, 0.0532, 0.9455], ["Ti", 0.3448, 0.8038, 0.7129], ["O", 0.4482, 0.4353, 0.4791], ["O", 0.9202, 0.2866, 0.9598], ["O", 0.4936, 0.7792, 0.7559], ["O", 0.2956, 0.1915, 0.7227], ["O", 0.4672, 0.7659, 0.6664], ["Ti", 0.8841, 0.6933, 0.654], ["O", 0.6766, 0.5864, 0.7672], ["O", 0.014, 0.4998, 0.5422], ["O", 0.6201, 0.6337, 0.4699], ["O", 0.9296, 0.4055, 0.4718], ["Nd", 0.5237, 0.9562, 0.9301], ["Ti", 0.003, 0.4456, 0.7066], ["O", 0.4162, 0.3982, 0.8497], ["O", 0.1641, 0.0693, 0.4589], ["O", 0.0806, 0.0926, 0.9712], ["O", 0.5308, 0.2974, 0.9119], ["O", 0.438, 0.5305, 0.9102], ["O", 0.7868, 0.6206, 0.5641], ["O", 0.588, 0.1309, 0.9752], ["Ti", 0.4371, 0.5973, 0.6604], ["O", 0.9754, 0.6375, 0.7935], ["O", 0.9045, 0.2158, 0.5192], ["O", 0.8106, 0.0243, 0.716], ["O", 0.218, 0.4526, 0.9265], ["O", 0.3216, 0.624, 0.6226], ["Ti", 0.9684, 0.04, 0.5397], ["Ti", 0.5182, 0.6161, 0.7522], ["Ti", 0.7367, 0.5438, 0.7089], ["O", 0.615, 0.3703, 0.6034], ["O", 0.5997, 0.5315, 0.5456], ["Ti", 0.5858, 0.0722, 0.651], ["O", 0.3122, 0.2239, 0.8865], ["Ti", 0.7031, 0.5184, 0.597], ["O", 0.716, 0.1529, 0.6465], ["O", 0.9959, 0.1143, 0.6718], ["O", 0.9622, 0.8253, 0.6722], ["O", 0.6087, 0.8017, 0.5586], ["Nd", 0.0034, 0.7218, 0.5392], ["O", 0.4421, 0.5201, 0.7855], ["O", 0.675, 0.8633, 0.8898], ["O", 0.4149, 0.4255, 0.667], ["O", 0.4974, 0.2583, 0.7604], ["O", 0.8766, 0.3047, 0.8692], ["O", 0.3457, 0.8961, 0.4657], ["O", 0.1499, 0.8374, 0.5014], ["Nd", 0.7974, 0.4855, 0.8135], ["O", 0.0919, 0.6247, 0.4711], ["O", 0.4299, 0.7879, 0.9512], ["Nd", 0.2802, 0.6631, 0.9164], ["Ti", 0.7621, 0.9053, 0.8433], ["O", 0.1631, 0.2961, 0.5016], ["Nd", 0.1899, 0.045, 0.6887], ["O", 0.8804, 0.7938, 0.8613], ["Nd", 0.7375, 0.2214, 0.5717], ["O", 0.7804, 0.5393, 0.6519], ["O", 0.4121, 0.9954, 0.8723], ["Ti", 0.4833, 0.5488, 0.8544], ["O", 0.6618, 0.2993, 0.5094], ["Nd", 0.2583, 0.2112, 0.5635], ["Nd", 0.9651, 0.9666, 0.9186], ["O", 0.6476, 0.9216, 0.8033], ["Ti", 0.3863, 0.3643, 0.9121], ["O", 0.5777, 0.0727, 0.714], ["Nd", 0.4984, 0.2157, 0.8382], ["O", 0.6439, 0.6599, 0.9735], ["O", 0.589, 0.0566, 0.5854], ["O", 0.4297, 0.8595, 0.5952], ["O", 0.3639, 0.6161, 0.7134], ["O", 0.9249, 0.7859, 0.9503], ["Ti", 0.5285, 0.392, 0.5243], ["O", 0.067, 0.9767, 0.7413], ["O", 0.1462, 0.9968, 0.8851], ["Ti", 0.289, 0.7813, 0.6156], ["O", 0.8713, 0.876, 0.7768], ["O", 0.4683, 0.1861, 0.6493], ["O", 0.5754, 0.6229, 0.6208], ["Ti", 0.9952, 0.6831, 0.8468], ["Nd", 0.7607, 0.6739, 0.9122], ["Ti", 0.9779, 0.4634, 0.5966], ["O", 0.9385, 0.9837, 0.488], ["O", 0.7101, 0.2984, 0.8051], ["O", 0.4273, 0.3103, 0.5543], ["Nd", 0.996, 0.43, 0.921], ["O", 0.8311, 0.4029, 0.5868], ["O", 0.3547, 0.0315, 0.5387], ["O", 0.4098, 0.0655, 0.7943], ["Ti", 0.2304, 0.971, 0.5014], ["Nd", 0.6822, 0.87, 0.7341], ["O", 0.8507, 0.4325, 0.7346], ["O", 0.5594, 0.9823, 0.4981], ["Nd", 0.7253, 0.2445, 0.9312]]}, "definitions": "The barrier for holes is the channel's valence edge less the insulator's, and that for electrons is the insulator's conduction edge less the channel's. By our own rule, the glass's valence edge passes over one filled level for every 20 anions, which in oxides usually puts it 0.2 to 0.7 eV under the highest, and with nitrogen can put it further. Its conduction edge passes over up to as many empty levels that are spread over fewer than ten atoms.", "run_times": ["r²SCAN and HSE06 on the channel's crystal in our DFT code (8 atoms): 85 s on 16 vCPUs (Intel Xeon).", "melt, quench and vibrations of the glass with PET-MAD, 6 runs (98 atoms): 1,600 to 2,170 s each on 4 vCPUs (AMD EPYC).", "r²SCAN relaxation of the glass in our DFT code, 6 runs (98 atoms): 562 to 1,121 s each on 16 vCPUs (Intel Xeon).", "levels of the glass in our DFT code, once with HSE06 and twice with dielectric-dependent PBE0, 6 runs (98 atoms): 408 to 662 s each on 16 vCPUs (Intel Xeon).", "melt and quench of the insulator on the channel with PET-MAD, 10 runs (226 atoms): 522 to 1,366 s each on 16 vCPUs (AMD EPYC, Intel Xeon).", "r²SCAN relaxation of the stack in our DFT code, 10 runs (226 atoms): 330 to 969 s each on 16 vCPUs (AMD EPYC, Intel Xeon)."]}